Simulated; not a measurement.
{"formula": "NaN2HO6", "space_group": "C2/c", "property": "band gap", "method": {"name": "HSE06, without phonons or spin–orbit coupling, but for the values that name the coupling", "program": "dft", "known_error": "In our tests on crystals other than halides to which it gave 4 to 6 eV, HSE06 missed 14 measured band gaps by 0.4 eV on average, nearly always too narrow, and 28 edges of absorption by as much, either way."}, "notes": ["The nitrate ion also absorbs light near 4.1 eV, by an excitation within the ion, which a band gap leaves out (in water at 303 nm: Holliman et al., 2017, Sci. Rep. 7, 11105).", "HSE06's band edges were sought on its k-mesh, at points where the ground state's bands lie at or near their edges, and where its own levels pointed to a narrower gap. So a place that symmetry doesn't fix is usually taken from those bands, and is only rough.", "Coordinates of k are in the reciprocal axes of the conventional cell."], "values": {"band_gap_eV": 5.47, "gap_type": "indirect", "valence_top_at": "zone-boundary point k = (1, 0, 0)", "conduction_bottom_at": "zone-boundary point k = (0.5, 0.5, 0)", "least_direct_gap_eV": 5.51, "least_direct_gap_at": "near k = (0.39, 0.62, −0.06)", "band_gap_with_spin_orbit_eV": 5.47}, "structure": {"cell": {"a": 10.496, "b": 7.831, "c": 7.132, "beta": 129.5}, "sites": [["Na", "4e", 0, 0.1776, 0.25], ["N", "8f", 0.2212, 0.4449, 0.8627], ["H", "4e", 0, 0.6556, 0.25], ["O", "8f", 0.1095, 0.3274, 0.7375], ["O", "8f", 0.1415, 0.0803, 0.0757], ["O", "8f", 0.1872, 0.4238, 0.418]], "relaxed_in": "r²SCAN", "starting_structure": "a calculated one from the Alexandria database"}, "ground_state": {"method": "r²SCAN", "program": "dft", "energy_above_hull_meV_per_atom": 25, "band_gap_eV": 3.97, "magnetic_order": "none"}, "notes_on_the_results": {"notes": ["Spin–orbit coupling doesn't change the gap in r²SCAN on this structure, and so is taken not to change HSE06's."]}, "run_times": {"this_property": ["HSE06 single point with band energies (20 atoms, 3×3×3 k-mesh, bands at 6 k-points): 29 s on 16 vCPUs (Intel Xeon).", "r²SCAN+SOC single point with band energies (20 atoms, 45 k-points, with a search for the band edges over many further k-points): 27 s on 16 vCPUs (Intel Xeon).", "Together these used 15 vCPU-minutes.", "Of these, the runs added for a study of the band edges with spin–orbit coupling (methods run: r²SCAN+SOC) used 7.2 vCPU-minutes.", "A calculation may also rest on runs that weren't added for it."]}}